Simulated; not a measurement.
{"formula": "CaP2O6", "space_group": "Cc", "property": "electronic permittivity and Born charges", "method": {"name": "HSE06 perturbation theory, with the ions held, on the structure from r²SCAN", "program": "dft", "known_error": "In our tests of HSE06 on 19 crystals without moments, the electronic permittivity was typically 2% from the measured one, and at worst 35% too low."}, "notes": ["The indices and the reflectance, at normal incidence, hold well below the gap and above the vibrations, and the polarisability is by Clausius and Mossotti's relation. A single permittivity is a mean over directions, and the single index and the reflectance follow from the mean electronic permittivity. The principal indices are listed lowest first, and the birefringence is their spread.", "Tensors have x along a and y in the plane of a and b, and a Born tensor is that of the atom at its site's listed position, with a row for each direction of the field. An element's sites are numbered in the structure's order.", "The structure's stability wasn't tested in HSE06.", "The remaining notes are on the crystal's structure and ground state.", "The gap in r²SCAN is typically 20 to 30% too narrow, by our tests."], "values": {"electronic_permittivity": 2.44, "refractive_index": 1.56, "principal_refractive_indices": [1.559, 1.561, 1.57], "birefringence": 0.011, "reflectance_below_the_gap": 0.048, "electronic_polarisability_Å3_per_formula_unit": 9.15, "electronic_permittivity_tensor": [[2.44, 0, 0], [0, 2.46, 0], [0, 0, 2.43]], "born_charges_e": [{"site": "Ca1", "mean": 2.54, "tensor": [[2.49, 0.21, 0.07], [0.12, 2.87, 0.01], [0.03, -0.2, 2.25]]}, {"site": "Ca2", "mean": 2.53, "tensor": [[2.79, -0.13, 0.05], [-0.22, 2.49, -0.06], [-0.14, -0.03, 2.31]]}, {"site": "P1", "mean": 3.5, "tensor": [[3.91, -0.27, 0], [0.34, 3.14, 0.06], [-0.02, 0.19, 3.44]]}, {"site": "P2", "mean": 3.46, "tensor": [[3.03, -0.7, 0.07], [0.14, 3.96, 0.08], [0.12, 0.04, 3.4]]}, {"site": "P3", "mean": 3.55, "tensor": [[3.34, 0.32, -0.14], [-0.41, 3.44, 0.36], [-0.09, 0.15, 3.86]]}, {"site": "P4", "mean": 3.47, "tensor": [[3.23, -0.33, -0.01], [0.38, 3.44, 0.26], [0.28, 0.11, 3.72]]}, {"site": "O1", "mean": -1.59, "tensor": [[-1.62, 0.13, -0.58], [0.08, -1.33, 0.3], [-0.54, 0.21, -1.81]]}, {"site": "O2", "mean": -1.68, "tensor": [[-2.19, -0.25, -1.01], [-0.17, -1.07, -0.01], [-0.96, -0.16, -1.78]]}, {"site": "O3", "mean": -1.46, "tensor": [[-1.4, -0.36, 0.18], [-0.39, -1.61, 0.33], [0.27, 0.47, -1.36]]}, {"site": "O4", "mean": -1.56, "tensor": [[-1.94, 0.46, -0.37], [0.36, -1.56, 0.12], [-0.47, 0.15, -1.18]]}, {"site": "O5", "mean": -1.59, "tensor": [[-1.62, -0.35, -0.1], [-0.42, -2.01, -0.31], [-0.17, -0.46, -1.13]]}, {"site": "O6", "mean": -1.67, "tensor": [[-2.24, 0.19, 1.01], [0.27, -1.11, -0.28], [0.89, -0.17, -1.66]]}, {"site": "O7", "mean": -1.66, "tensor": [[-1.1, -0.46, -0.15], [-0.31, -2.36, -0.96], [-0.14, -0.84, -1.51]]}, {"site": "O8", "mean": -1.58, "tensor": [[-1.3, -0.08, -0.12], [0.08, -1.47, 0.51], [-0.21, 0.49, -1.98]]}, {"site": "O9", "mean": -1.55, "tensor": [[-1.51, 0.3, 0.51], [0.23, -1.39, -0.52], [0.42, -0.41, -1.74]]}, {"site": "O10", "mean": -1.68, "tensor": [[-0.98, 0.12, -0.07], [-0.08, -2.48, -1.04], [-0.17, -0.89, -1.57]]}, {"site": "O11", "mean": -1.47, "tensor": [[-1.66, -0.43, 0.38], [-0.36, -1.39, 0.14], [0.54, 0.19, -1.37]]}, {"site": "O12", "mean": -1.56, "tensor": [[-1.23, -0.07, 0.27], [-0.25, -1.58, 0.51], [0.34, 0.49, -1.88]]}]}, "measured": ["Measured on Ca(PO3)2 (amorphous): refractive index 1.5469 (at 546.06 nm, melt-quenched glass).", "Measured on Ca(PO3)2 (amorphous): refractive index 1.5469 (at 546.1 nm).", "Measured on Ca(PO3)2 (tetragonal): refractive index 1.588."], "structure": {"cell": {"a": 9.571, "b": 9.497, "c": 10.398, "beta": 93.37}, "sites": [["Ca", "4a", 0, 0.008, 0], ["Ca", "4a", 0.1739, 0.3197, 0.4835], ["P", "4a", 0.1836, 0.3122, 0.9131], ["P", "4a", 0.3776, 0.0138, 0.5965], ["P", "4a", 0.4126, 0.2676, 0.7495], ["P", "4a", 0.4378, 0.2337, 0.2435], ["O", "4a", 0.0275, 0.1778, 0.3404], ["O", "4a", 0.0656, 0.3578, 0.8064], ["O", "4a", 0.1259, 0.215, 0.0074], ["O", "4a", 0.2446, 0.0808, 0.5447], ["O", "4a", 0.26, 0.4433, 0.9535], ["O", "4a", 0.2839, 0.2179, 0.8285], ["O", "4a", 0.3368, 0.1081, 0.1954], ["O", "4a", 0.3612, 0.3631, 0.6422], ["O", "4a", 0.3682, 0.3155, 0.3442], ["O", "4a", 0.4607, 0.1214, 0.6945], ["O", "4a", 0.4809, 0.0404, 0.0087], ["O", "4a", 0.4937, 0.311, 0.1324]], "relaxed_in": "r²SCAN", "starting_structure": "a measured one from the Crystallography Open Database"}, "ground_state": {"method": "r²SCAN", "program": "dft", "energy_above_hull_meV_per_atom": 0, "magnetic_order": "none"}, "run_times": {"this_property": ["HSE06 single point (36 atoms, 9 k-points): 16 s on 16 vCPUs (AMD EPYC).", "HSE06 DFPT permittivity and Born charges with their ground state (36 atoms, 9 k-points, further k-points of its own for the field's response): 98 s on 32 vCPUs (Intel Xeon).", "Together these used 57 vCPU-minutes."]}}